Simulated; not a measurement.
{"formula": "K4PuO4", "space_group": "P-1", "property": "electric field gradients and quadrupole couplings", "method": {"name": "r²SCAN+rVV10", "program": "dft", "known_error": "In our tests on 74 crystals, none a known magnet or with a U, 83 quadrupole couplings lay typically 10% from the measured ones, but small ones can be far off, and in four salts with nearly degenerate d orbitals Fe's Mössbauer splittings were mostly 1.6 to 3 times too large."}, "notes": ["The gradients are for atoms at rest. Vzz is the tensor's principal value of largest size. A coupling is the size of eQVzz/h, for the isotope's tabulated quadrupole moment Q (Stone, IAEA, INDC(NDS)-0833, 2021). A site's number counts its element's sites in the structure's order.", "Spin–orbit coupling is left out, which can move the gradients at and beside Pu. In our tests it moved some heavy elements' by next to nothing, and Bi's in Bi₂Se₃ by over half.", "The gradients are those of the magnetic state, whose order, uneven filling of the orbitals or slight distortion can give a site a gradient or an asymmetry that the structure's symmetry forbids. Where it makes a site's atoms differ, the largest is given. An NQR line leaves out the hyperfine field of that order, which would split it.", "The remaining notes are on the crystal's structure and ground state.", "A partly filled 5f shell has several states in r²SCAN, and a calculation can end in one that is up to 0.1 eV per atom above the lowest, with another gap and another ranking of the magnetic orders. An order of the 5f electrons can distort a crystal far more here than it really does: in our tests it strained a cubic one by 3.5%.", "r²SCAN puts the filled 5f levels of plutonium too high and the empty ones too low, so the real gap may be much wider than r²SCAN's, as it was by 1.5 to 2 eV in our tests of three dioxides.", "r²SCAN+rVV10 can choose the wrong magnetic order, or give one to a crystal that really has none."], "caution": "Some of these results are doubtful; see the notes after them.", "structure": {"cell": {"a": 3.553, "b": 6.442, "c": 10.474, "alpha": 101.45, "beta": 98.15, "gamma": 105.99}, "sites": [["K", "2i", 0.2798, 0.8275, 0.6794], ["K", "2i", 0.3601, 0.5937, 0.1511], ["Pu", "1a", 0, 0, 0], ["O", "2i", 0.0325, 0.9211, 0.172], ["O", "2i", 0.3525, 0.7647, 0.9285]], "relaxed_in": "r²SCAN+rVV10", "starting_structure": "a calculated one from the Alexandria database"}, "values": {"sites": {"K1": {"Vzz_1e21_V_per_m2": -3.3, "asymmetry": 0.3, "Vzz_axis": "at 48° to its shortest bond (to O)", "isotope": "39K", "quadrupole_coupling_size_MHz": 4.82, "highest_NQR_line_MHz": 2.45}, "K2": {"Vzz_1e21_V_per_m2": 3.15, "asymmetry": 0.88, "Vzz_axis": "at 88° to its shortest bond (to O)", "isotope": "39K", "quadrupole_coupling_size_MHz": 4.59, "highest_NQR_line_MHz": 2.57}, "Pu": {"Vzz_1e21_V_per_m2": null}, "O1": {"Vzz_1e21_V_per_m2": 3.49, "asymmetry": 0.55, "isotope": "17O", "quadrupole_coupling_size_MHz": 2.16, "highest_NQR_line_MHz": 0.615}, "O2": {"Vzz_1e21_V_per_m2": -2.98, "asymmetry": 0.07, "isotope": "17O", "quadrupole_coupling_size_MHz": 1.84, "highest_NQR_line_MHz": 0.553}}}, "ground_state": {"method": "r²SCAN+rVV10", "program": "dft", "energy_above_hull_meV_per_atom": 26, "magnetic_order": "antiferromagnetic"}, "notes_on_the_results": {"notes": ["In 10²¹ V/m², Vzz comes out as −57.6 (asymmetry 0.18) at Pu. That isn't given as a value, since the f shell may be partly filled, and this calculation can't be relied on for which of its orbitals are filled.", "Where the asymmetry is near 1, Vzz's sign and axis say little.", "The remaining notes are on the crystal's structure and ground state.", "The crystal's relaxation began in space group C2/m with 9 atoms in the primitive cell, and didn't keep that symmetry.", "The ground state's moments on plutonium are the spins alone, without the orbital moments that spin–orbit coupling brings. The real moments on plutonium, and their order, may be quite different, or they may vanish.", "Against the structure on which the magnetic orders were first compared, the lowest one's relaxation strains the crystal by up to 18.5% and shifts atoms by up to 0.73 Å."]}, "run_times": {"this_property": ["r²SCAN+rVV10 single point with electric field gradients (18 atoms, 216 k-points, spin-polarised): 5.1 min on 16 vCPUs (Intel Xeon)."]}}